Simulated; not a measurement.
{"formula": "SiSe2", "space_group": "Ibam", "property": "point defect", "of": {"defect": "Br on Se's site"}, "method": {"name": "HSE06 supercell at one k-point, with the atoms relaxed from where r²SCAN+rVV10 left them after a search in PBEsol, and corrected for its size, with r²SCAN+rVV10's changes of energy in a larger supercell of 96 atoms", "program": "VASP 6.6.1, with our DFT code for the band gap and the permittivities, and pydefect 0.10.1 for the correction", "known_error": "Twenty donors' levels were 0.13 eV from measured ones on average, but the eight deeper than 0.1 eV were 0.3 off and the worst 1.2; those tests had no larger supercell and no relaxation in the hybrid."}, "notes": ["Charges from +1 to −1 were calculated, in a supercell of 48 atoms whose images lie 11.7 Å apart. There, at one mean-value k-point, away from Γ, VASP relaxed eleven defect structures with PBEsol, and then, with r²SCAN+rVV10, the best at each charge that the defect held. A relaxation stops, often at its first step in the second functional, once it is predicted to gain under 4 meV more in the first or 8 meV in the second, and that gain is counted. One that runs out of steps may have up to 50 meV left. The size correction (after Kumagai and Oba) uses a static permittivity of 4.3 to 9.2 by axis.", "Only the nearest neighbours are listed, so longer bonds may be left out.", "The remaining notes are on the crystal's structure and ground state.", "A real form can lie above another if it is made at high pressure or temperature. DFT can also misrank two forms, as r²SCAN puts rutile above anatase, and hcp Co above bcc.", "The gap in r²SCAN+rVV10 is typically 20 to 30% too narrow, by our tests."], "caution": "Some of these results are doubtful; see the notes after them.", "structure": {"cell": {"a": 5.999, "b": 9.57, "c": 5.849}, "sites": [["Si", "4a", 0, 0, 0.25], ["Se", "8j", 0.2146, 0.1244, 0]], "relaxed_in": "r²SCAN+rVV10", "starting_structure": "a measured one from the Crystallography Open Database"}, "values": {"host_band_gap_eV": 2.7, "stable_charges": [1, 0, -1], "transition_levels": [{"charges": "+1/0", "above_valence_band_eV": 1.6, "below_conduction_band_eV": 1.1}, {"charges": "0/-1", "above_valence_band_eV": 2.04, "below_conduction_band_eV": 0.66}], "capture_of_a_carrier": {"charge_before": 0, "captures": "hole", "zero_phonon_line_eV": 1.6, "relaxation_energy_eV": 1.05, "mean_phonon_energy_meV": 20, "huang_rhys_factor": 53.2, "classical_barrier_to_nonradiative_capture_eV": 0.07, "emission_peak_if_radiative_eV": null, "emission_width_at_300_K_eV": null}}, "ground_state": {"method": "r²SCAN+rVV10", "program": "our DFT code", "energy_above_hull_meV_per_atom": 15, "magnetic_order": "none"}, "notes_on_the_results": {"notes": ["VASP then relaxed the perfect cell and three of the defect's structures in HSE06, on the same lattice but without dispersion forces. The perfect cell's atoms moved by up to 0.02 Å, which gained 0.06 eV, and the defect's structures were given the same moves beforehand. The valence-band top is the perfect cell's highest level, moved by r²SCAN's step from its k-point to the true top. The gap of 2.70 eV is HSE06's by our DFT code on r²SCAN's structure, plus the 0.08 eV by which relaxing widened it at the cell's k-point.", "With r²SCAN+rVV10, VASP also relaxed the states that are stable or nearly so in a larger supercell, of 96 atoms whose images lie 15.1 Å apart, and corrected them likewise. That changed their energies by −0.08 eV at +1, −0.05 eV at 0 and −0.15 eV at −1. HSE06 wasn't run in that cell, and its energies at those charges are given the same changes. A still larger cell might move a level by up to as much again, either way.", "As the Fermi level rises through the gap, the defect's charge goes from +1 to 0, then −1. (+1/0) lies 1.60 eV above the valence-band top and 1.10 eV below the conduction-band bottom. (0/−1) lies 2.04 eV above the valence-band top and 0.66 eV below the conduction-band bottom.", "Counting from the valence-band top, the study from r²SCAN+rVV10's energies, in HSE06's gap of 2.62 eV on r²SCAN's structure, has (+1/0) at 1.47 eV; (0/−1) at 2.02 eV.", "At a charge of +1, it has 2 Si at 2.39 Å, where Se had 2 Si at 2.27 Å. At a charge of 0, with one unpaired electron and 46% of the atoms' spin on one Si, it has 1 Si at 2.23 Å, where Se had 2 Si at 2.27 Å (of which 1 Si is now 3.05 Å away), and lies 0.6 Å off the site. At a charge of −1, it has 1 Si at 2.24 Å, where Se had 2 Si at 2.27 Å (of which 1 Si is now 3.13 Å away), and lies 0.9 Å off the site, and one Si atom has moved 0.9 Å off its site.", "The defect's own relaxation in HSE06 gained 0.01 eV at +1, 0.03 eV at 0 and 0.01 eV at −1.", "At a charge of 0 the defect can capture a hole from the valence-band top, which frees 1.60 eV. The atoms then move, by 9.5 amu^½ Å in mass-weighted distance, and give 1.05 eV to phonons, so the emission peaks at 0.55 eV. Of that relaxation, 0.05 eV is the correction for the cell's size, mostly for the ions' polarisation beyond it. The motion and its forces are only those within the cell. By the forces that set off that motion, the phonons' mean energy is 20 meV, and so the Huang–Rhys factor is 53. That makes the band 0.34 eV wide at half its height in the cold, and 0.56 eV at 300 K. The two states' parabolas cross 0.07 eV up, which is the classical barrier to capture without light. Any error in HSE06's gap passes into these energies. Stiff modes rule the phonons' mean energy, so the Huang–Rhys factor is a lower bound. By these energies so much of what the capture frees goes to phonons that it would hardly give light, so its peak and width are only for information. In our one test, HSE06 put the emission of C in GaN 0.6 eV too low.", "HSE06 often makes so wide a gap too narrow, by a few tenths of an eV or, in the widest, by over 2 eV, so levels may lie further from one edge or both than is given, and one just inside the true gap may be missed.", "The remaining notes are on the crystal's structure and ground state.", "The crystal lies 15 meV per atom above another structure of this formula, one built by analogy with a form of SiS₂, in space group P2_1/c, whose strongest bonds, judged by their lengths, form layers."]}, "run_times": {"this_property": ["Our DFT code, r²SCAN single point, 2 runs (6 atoms): 4 s (72 k-points) and 8 s (245 k-points) on 4 vCPUs (Intel Xeon 6975P-C).", "Our DFT code, r²SCAN single point with band energies, 3 runs (6 atoms): from 4 s (5×5×5 k-mesh, bands at 4 k-points) to 15 s (72 k-points, bands at 78 k-points) on 4 vCPUs, summing to 25 s.", "Our DFT code, HSE06 single point with band energies (6 atoms, 4×4×4 k-mesh, bands at 2 k-points): 30 s on 16 vCPUs (Intel Xeon).", "Our DFT code, r²SCAN DFPT Γ-point phonons, permittivity and Born charges with their ground state (6 atoms, 5×5×5 k-mesh, further k-points of its own for the field's response): 60 s on 4 vCPUs (Intel Xeon Platinum 8488C).", "pydefect, finite-size charge corrections, 16 runs: 2 to 3 s each on 4 vCPUs, summing to 35 s.", "Its runs, timed or not, include those on the perfect crystal, and the semilocal search for the defect's structures."]}}